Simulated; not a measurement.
{"material": "amorphous SiO₂/largely crystalline HfO₂ with an oxide layer of 75% Pa and 25% Eu", "family": "dipole layers between amorphous silica and largely crystalline hafnia", "design": {"dopant": "Pa", "codopant": "Eu", "share": 25}, "added_cations_1e14_per_cm2": {"Eu": 1.81, "Pa": 5.44}, "method": "Learned potentials made this structure. NEP89 quenched the two films, and PET-MAD relaxed them, and then, with every mass set to 25 u, melted the middle of the stack at 5000 K, held it at 3200 K for 4.5 ps, cooled it to 1400 K in 9 ps and then to 100 K, and relaxed it. r²SCAN in VASP at 420 eV (PAW, Γ point, dipole correction) then relaxed it for up to 12 steps, towards 0.12 eV/Å. Atoms tagged 0 stayed where the potentials put them, and those tagged 2 moved as one body. A threshold shift is the vacuum step of a blank, which is the same stack with a layer of HfO₂, less this stack's. The learned potential is poor for open 4f shells, so it melted Y in place of Eu, and only the DFT relaxation tells the two apart. There Eu is trivalent, with its 4f electrons held in the core, so their levels are left out of the gap. Our DFT code has no PAW file of Eu, Gd or Yb with 4f in the core, so VASP calculated these cells. The undoped ones are our DFT code's.", "check_against_measurements": "This method missed its check: for six elements, differences between mean shifts were 0.32 V off, where 0.25 was allowed and predicting no change gives 0.44. That supports a large change's direction, and not its size. The other quantities are unchecked. No measured shift was compared for Eu. No measured shift was compared for Pa.", "limits": "There is no silicon channel, gate metal or fixed charge, and the layer was put at the interface by hand. The potentials have no explicit long-range electrostatics. PET-MAD's energies favour large dipoles more than r²SCAN's do, so it probably exaggerates differences between layers. The slab's free faces can set its gap. The melt's height is fixed by an assumed volume for each oxide, which the added thickness mostly repeats.", "note": "This is one small glass. Its step scatters from glass to glass by 0.6 to 1.2 V, depending on the layer, so only the mean of many is a prediction. A state's shares are of its weight inside VASP's PAW spheres, and another division would give other shares.", "zero_of_the_shifts": "The blank only adds HfO₂ to HfO₂, which should shift nothing, yet its vacuum step lies 0.26 ± 0.05 V from that of the stack with no layer, for an unknown cause. So the zero of these shifts is unsure by about that much, and those from the blank were mostly more negative than the measured ones.", "threshold_shift_of_all_cells_V": {"mean": -0.34, "standard_error": 0.055, "cells": 128, "mean_from_the_stack_with_no_layer": -0.075}, "r2SCAN": {"vacuum_step_hafnia_less_silica_eV": -2.573, "slab_gap_eV": 2.606, "highest_filled_state_shares": {"Si": 0.0, "O": 0.88, "Hf": 0.09, "Pa": 0.03, "Eu": 0.0}, "lowest_empty_state_shares": {"Si": 0.0, "O": 0.02, "Hf": 0.01, "Pa": 0.97, "Eu": 0.0}, "threshold_shift_V": 0.268, "largest_force_left_eV_per_angstrom": 0.165, "dopants": {"Eu": {"effective_coordination_number": 4.22, "oxygen_bond_angstrom": 2.269, "share_of_its_oxygens_on_Si": 0.8, "share_of_its_oxygens_on_Hf": 0.3}, "Pa": {"effective_coordination_number": 5.87, "oxygen_bond_angstrom": 2.216, "share_of_its_oxygens_on_Si": 0.47, "share_of_its_oxygens_on_Hf": 0.59}}, "Si_O_Si_bridges": 36, "oxygens_on_one_Si": 24, "O_O_bonds": 0}, "structure_from_the_learned_potentials": {"cell_angstrom": [10.5, 10.5, 30.0], "elements": "Si O Si Si Si O O Si O O Si O O O O O Si O Si O O O O Si O Si Si O O O O Si O O O Si Si Si O O O Si Si Si Si O Si O O O O O O Si O O Si O O O O O O O O O Si O O Si O O Hf Hf O O O O Hf O Hf O O O O O O O Hf O O O O Hf Hf O O O Hf Hf O O Hf Hf O O O Hf O O O O O O O Hf Hf O Hf O O O O O O O O Hf O Hf O Hf Hf O O Hf O Hf O Hf O Hf Hf O O Pa Eu O Eu O O Pa Pa O O O O O Pa O O O Pa O O O O Pa O O", "tags": "00010100000110000111010101100011010000111011011010101100001101001110101121222121112211121121222212212221221122112221221111221112121121122122111111111111111111111111111111", "positions_angstrom": [[4.517, 4.554, 6.293], [3.075, 4.313, 6.987], [4.161, 9.939, 6.31], [5.502, 10.112, 13.279], [8.043, 7.101, 6.376], [7.024, 0.594, 10.066], [4.951, 3.144, 5.637], [3.866, 0.668, 8.791], [1.1, 3.578, 8.653], [8.564, 9.489, 8.742], [5.426, 1.963, 6.654], [8.314, 2.902, 12.878], [7.597, 9.473, 16.171], [9.339, 2.092, 8.382], [1.422, 2.11, 6.546], [8.844, 5.83, 5.779], [1.598, 0.598, 7.127], [3.027, 7.207, 13.302], [5.857, 1.436, 10.855], [6.436, 8.496, 10.192], [9.036, 8.365, 6.438], [1.173, 1.278, 14.375], [6.899, 2.22, 7.219], [5.937, 6.875, 15.285], [2.257, 0.732, 8.605], [5.501, 7.291, 10.818], [7.637, 9.585, 10.06], [7.51, 6.721, 7.874], [4.508, 1.939, 8.008], [8.569, 0.456, 6.485], [9.283, 8.161, 13.646], [8.267, 9.24, 12.928], [5.689, 4.797, 7.4], [0.542, 3.114, 12.53], [2.621, 10.382, 6.091], [6.006, 6.187, 8.172], [9.541, 4.578, 6.495], [8.461, 1.982, 7.0], [3.98, 7.879, 10.934], [5.619, 6.08, 9.708], [8.603, 9.289, 11.339], [9.264, 9.726, 7.274], [1.189, 2.823, 13.992], [1.805, 5.1, 17.751], [1.624, 3.633, 7.1], [4.422, 0.823, 10.296], [8.888, 8.848, 16.958], [5.227, 0.574, 5.839], [2.688, 3.434, 14.053], [0.638, 4.596, 6.236], [8.376, 8.98, 18.508], [5.017, 7.252, 7.452], [6.686, 9.004, 13.139], [3.126, 8.421, 12.226], [9.304, 4.631, 8.129], [4.519, 5.859, 5.302], [5.155, 7.275, 5.825], [0.322, 10.137, 7.319], [3.674, 0.264, 16.806], [3.628, 8.845, 20.949], [6.736, 7.377, 5.441], [4.7, 5.842, 14.999], [4.384, 8.617, 5.404], [4.37, 9.854, 7.95], [2.72, 5.305, 16.435], [9.562, 3.623, 10.547], [9.589, 3.689, 12.175], [8.979, 3.137, 5.978], [0.199, 3.67, 15.004], [10.008, 3.449, 9.014], [6.025, 3.016, 10.923], [9.197, 5.186, 12.714], [3.661, 2.891, 23.178], [3.399, 7.67, 19.184], [8.904, 1.48, 22.692], [3.663, 1.519, 24.652], [1.914, 4.009, 22.875], [9.011, 6.915, 19.85], [0.162, 2.895, 23.173], [6.963, 5.641, 20.772], [4.139, 3.938, 15.21], [9.221, 1.324, 15.825], [5.409, 1.481, 22.692], [3.659, 6.779, 24.623], [5.885, 4.908, 18.501], [7.494, 0.112, 20.623], [6.317, 7.018, 16.853], [1.916, 9.266, 22.864], [7.034, 3.189, 17.951], [6.579, 1.579, 16.705], [7.161, 4.34, 24.696], [0.306, 8.427, 21.122], [3.658, 4.337, 24.698], [0.164, 8.149, 23.144], [5.409, 5.487, 24.261], [8.91, 4.006, 22.881], [5.415, 8.112, 19.101], [3.667, 9.575, 24.682], [8.914, 0.225, 24.269], [8.963, 8.957, 20.437], [5.409, 4.007, 22.886], [0.163, 4.34, 24.69], [7.164, 8.146, 23.148], [2.204, 4.914, 20.66], [0.16, 6.779, 24.616], [5.407, 6.734, 22.67], [5.49, 2.657, 19.319], [5.44, 4.334, 20.526], [5.418, 9.264, 22.867], [1.913, 6.739, 22.665], [5.627, 0.322, 14.74], [2.009, 9.049, 15.174], [7.158, 1.521, 24.653], [0.165, 9.577, 24.682], [0.163, 1.52, 24.643], [8.797, 1.688, 20.509], [3.665, 8.147, 23.145], [7.158, 6.78, 24.624], [2.876, 7.195, 15.241], [3.627, 3.457, 21.111], [10.221, 3.021, 21.01], [7.356, 3.132, 21.072], [8.905, 6.736, 22.666], [7.168, 9.576, 24.687], [5.052, 8.251, 15.116], [1.687, 9.091, 12.041], [10.237, 0.216, 20.335], [1.913, 5.487, 24.254], [1.421, 1.353, 17.537], [7.158, 2.893, 23.179], [0.377, 5.454, 20.99], [5.68, 9.607, 20.527], [8.911, 5.487, 24.256], [1.898, 6.298, 18.854], [3.944, 5.928, 20.328], [5.416, 0.225, 24.271], [1.917, 1.483, 22.69], [9.016, 4.95, 20.84], [8.914, 9.264, 22.864], [1.917, 0.225, 24.268], [5.25, 0.107, 18.823], [1.612, 10.036, 20.787], [1.802, 9.829, 17.021], [8.431, 4.552, 18.879], [8.124, 3.669, 16.253], [3.588, 1.895, 18.527], [6.595, 4.495, 12.378], [5.976, 6.506, 12.122], [0.572, 9.834, 13.69], [0.844, 6.609, 14.966], [0.277, 4.734, 17.4], [5.555, 9.81, 16.756], [10.171, 2.724, 16.937], [4.063, 9.615, 12.872], [2.272, 3.882, 18.801], [4.27, 2.993, 16.904], [8.981, 7.238, 16.639], [2.862, 0.987, 20.157], [7.492, 1.832, 14.729], [5.959, 0.913, 12.411], [8.643, 2.03, 18.52], [7.112, 8.258, 21.056], [7.258, 6.564, 18.747], [1.911, 9.193, 18.991], [3.287, 8.097, 17.188], [8.749, 0.148, 13.575], [7.256, 6.277, 14.544], [9.427, 6.184, 14.743], [5.842, 3.366, 14.237], [10.326, 9.514, 16.715]]}, "structure_after_r2SCAN": {"cell_angstrom": [10.5, 10.5, 30.0], "elements": "Si O Si Si Si O O Si O O Si O O O O O Si O Si O O O O Si O Si Si O O O O Si O O O Si Si Si O O O Si Si Si Si O Si O O O O O O Si O O Si O O O O O O O O O Si O O Si O O Hf Hf O O O O Hf O Hf O O O O O O O Hf O O O O Hf Hf O O O Hf Hf O O Hf Hf O O O Hf O O O O O O O Hf Hf O Hf O O O O O O O O Hf O Hf O Hf Hf O O Hf O Hf O Hf O Hf Hf O O Pa Eu O Eu O O Pa Pa O O O O O Pa O O O Pa O O O O Pa O O", "tags": "00010100000110000111010101100011010000111011011010101100001101001110101121222121112211121121222212212221221122112221221111221112121121122122111111111111111111111111111111", "positions_angstrom": [[4.517, 4.554, 6.293], [3.075, 4.313, 6.987], [4.161, 9.939, 6.31], [5.771, 10.008, 13.391], [8.043, 7.101, 6.376], [7.085, 0.516, 10.182], [4.951, 3.144, 5.637], [3.866, 0.668, 8.791], [1.1, 3.578, 8.653], [8.564, 9.489, 8.742], [5.426, 1.963, 6.654], [8.599, 3.002, 12.988], [8.092, 9.381, 16.234], [9.339, 2.092, 8.382], [1.422, 2.11, 6.546], [8.844, 5.83, 5.779], [1.598, 0.598, 7.127], [3.414, 7.068, 13.415], [5.877, 1.318, 10.922], [6.584, 8.421, 10.254], [9.036, 8.365, 6.438], [1.474, 1.454, 14.671], [6.899, 2.22, 7.219], [6.377, 6.789, 15.34], [2.257, 0.732, 8.605], [5.643, 7.234, 10.862], [7.747, 9.535, 10.111], [7.51, 6.721, 7.874], [4.508, 1.939, 8.008], [8.569, 0.456, 6.485], [9.566, 8.163, 13.69], [8.547, 9.208, 12.909], [5.689, 4.797, 7.4], [0.813, 2.923, 12.492], [2.621, 10.382, 6.091], [6.006, 6.187, 8.172], [9.541, 4.578, 6.495], [8.461, 1.982, 7.0], [4.14, 7.851, 11.041], [5.664, 6.052, 9.722], [8.819, 9.242, 11.314], [9.264, 9.726, 7.274], [1.512, 2.915, 13.967], [2.304, 4.87, 17.842], [1.624, 3.633, 7.1], [4.45, 0.757, 10.305], [9.39, 8.714, 16.977], [5.227, 0.574, 5.839], [3.022, 3.498, 13.977], [0.638, 4.596, 6.236], [8.94, 8.815, 18.548], [5.017, 7.252, 7.452], [6.966, 8.944, 13.113], [3.372, 8.339, 12.394], [9.304, 4.631, 8.129], [4.519, 5.859, 5.302], [5.155, 7.275, 5.825], [0.322, 10.137, 7.319], [4.173, 0.07, 17.008], [4.176, 8.646, 20.986], [6.736, 7.377, 5.441], [5.13, 5.75, 15.166], [4.384, 8.617, 5.404], [4.37, 9.854, 7.95], [3.103, 5.168, 16.462], [9.655, 3.596, 10.584], [9.892, 3.653, 12.188], [8.979, 3.137, 5.978], [0.503, 3.812, 14.921], [10.008, 3.449, 9.014], [6.038, 2.906, 10.953], [9.828, 5.204, 12.714], [4.218, 2.688, 23.172], [3.934, 7.477, 19.237], [9.461, 1.277, 22.687], [4.22, 1.316, 24.646], [2.47, 3.806, 22.87], [9.549, 6.755, 19.904], [0.719, 2.691, 23.167], [7.494, 5.484, 20.807], [4.453, 3.878, 15.239], [9.568, 1.145, 15.756], [5.966, 1.277, 22.686], [4.216, 6.576, 24.617], [6.454, 4.819, 18.491], [8.067, -0.046, 20.647], [6.783, 7.06, 16.896], [2.473, 9.062, 22.858], [7.624, 3.046, 17.976], [6.981, 1.448, 16.807], [7.718, 4.136, 24.69], [0.852, 8.253, 21.15], [4.215, 4.134, 24.692], [0.721, 7.946, 23.138], [5.966, 5.284, 24.256], [9.467, 3.803, 22.875], [5.949, 8.006, 19.122], [4.224, 9.372, 24.676], [9.471, 0.021, 24.264], [9.521, 8.791, 20.477], [5.966, 3.804, 22.88], [0.72, 4.136, 24.685], [7.721, 7.942, 23.142], [2.756, 4.718, 20.733], [0.717, 6.576, 24.61], [5.964, 6.531, 22.664], [6.038, 2.577, 19.289], [5.99, 4.189, 20.542], [5.975, 9.06, 22.861], [2.47, 6.536, 22.66], [6.053, 0.18, 14.865], [2.529, 8.996, 15.31], [7.715, 1.318, 24.648], [0.722, 9.373, 24.676], [0.72, 1.317, 24.637], [9.386, 1.511, 20.486], [4.222, 7.943, 23.14], [7.715, 6.576, 24.619], [3.279, 7.1, 15.331], [4.204, 3.271, 21.132], [10.794, 2.816, 21.045], [7.936, 2.949, 21.063], [9.462, 6.532, 22.661], [7.725, 9.373, 24.681], [5.505, 8.174, 15.142], [1.908, 8.988, 12.342], [10.801, 0.031, 20.357], [2.47, 5.284, 24.249], [1.9, 1.162, 17.592], [7.716, 2.69, 23.173], [0.928, 5.247, 21.012], [6.237, 9.464, 20.57], [9.468, 5.284, 24.251], [2.412, 6.112, 18.888], [4.484, 5.753, 20.353], [5.973, 0.022, 24.265], [2.474, 1.279, 22.685], [9.556, 4.798, 20.846], [9.47, 9.061, 22.859], [2.474, 0.022, 24.262], [5.83, 0.002, 18.905], [2.17, 9.855, 20.838], [2.329, 9.67, 17.163], [8.949, 4.477, 18.896], [8.544, 3.448, 16.21], [4.148, 1.75, 18.569], [6.74, 4.37, 12.34], [6.184, 6.443, 12.143], [0.841, 9.817, 14.014], [1.247, 6.666, 15.042], [0.838, 4.286, 17.518], [6.053, 9.56, 16.885], [10.729, 2.41, 16.756], [4.315, 9.512, 13.055], [2.9, 3.714, 18.883], [4.561, 2.839, 16.853], [9.452, 7.102, 16.655], [3.412, 0.764, 20.17], [7.754, 1.756, 14.783], [6.039, 0.853, 12.503], [9.248, 1.927, 18.506], [7.657, 8.093, 21.054], [7.793, 6.44, 18.799], [2.42, 8.954, 19.069], [3.847, 7.93, 17.262], [8.936, 0.158, 13.545], [7.667, 6.165, 14.571], [9.867, 6.102, 14.688], [6.128, 3.267, 14.309], [10.82, 9.404, 16.681]]}, "run_times": ["melt and quench of 2 cells with the learned potential PET-MAD, 64 runs (170 atoms): 2,748 to 5,863 s each on 4 vCPUs (AMD EPYC, Intel Xeon).", "r²SCAN relaxation in VASP, 128 runs (170 atoms): 1,240 to 6,112 s each on 16 vCPUs (AMD EPYC, Intel Xeon).", "HSE06 single point in VASP, 4 runs (170 atoms): 1,778 to 3,280 s each on 16 vCPUs (AMD EPYC)."]}